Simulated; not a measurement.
{"material": "amorphous Ga₀.₉La₀.₁O₁.₀₉N₀.₂₇ on 4H-SiC", "family": "amorphous insulators on GaN and silicon carbide", "design": {"channel": "4H-SiC", "host": "Ga", "guest": "La", "share": 0.1, "nitrogen": 0.2}, "what": "one cell of amorphous Ga₀.₉La₀.₁O₁.₀₉N₀.₂₇", "formula": "Ga47La5N14O57", "method": "Quenched from the melt with the learned potential PET-MAD, which also gave the vibrations, and relaxed with its cell in r²SCAN (our DFT code). The gap with vibrations is from one snapshot, so its difference from the gap at rest is noisy. A gap is at Γ. It passes over one filled level for every 20 anions, and up to as many empty ones that are spread over fewer than ten atoms. The optical permittivity is from r²SCAN in VASP.", "check_against_measurements": {"summary": "Barriers for holes were compared with 18 photoemission values from three groups, mostly of simple oxides on GaN. A change of insulator within one group's values was 0.63 eV off, against 1.03 eV for predicting no change, but among the metal oxides alone it was hardly better than predicting no change. Barriers for electrons failed the same check (1.6 eV off, no better than no change), and oxynitrides, the interface's own dipole and the other properties are unchecked.", "properties": {"barrier for holes": {"bar": "missed, with an error in a change of 0.63 eV, where 0.5 was allowed and predicting no change gives 1.03", "least_change_taken_as_resolved": "0.65 eV"}}, "failed": {"barrier for electrons": "an error in a change of 1.63 eV, against a bar of 0.50 and 1.60 for predicting no change"}}, "known_limit": "Against 12 measured cases on GaN and SiC, ten of this method's conduction edges were within about 0.8 eV, as often high as low. MgO's was about 3 eV too low, and that of an oxide of Al and Ti 1.5 eV too high. So a change in the barrier for electrons between insulators was no better than predicting none.", "caveats": ["By our own rule, a cell is partly crystallised if its cations' strongest Bragg peak is over half a perfect crystal's. Glassy ones have 0.15 to 0.4 of it, and some lie between.", "The hybrid's gaps of these glasses can miss those of real films by about 2 eV either way. Silica's is 9.9 eV against a measured 8.9 (Afanas'ev and Stesmans, 2000), and MgO's barriers on GaN are 2.3 eV for holes and 0.1 for electrons, against a measured 1.2 and 2.8 (Supardan and colleagues, 2019)."], "quench_ps": 15.3, "partly_crystallised": false, "density_g_cm3": 5.218, "optical_permittivity_zz": 3.893, "gap_ev": {"r2scan": 2.175, "hse06": 3.15, "dielectric_dependent_pbe0": 3.939, "dielectric_dependent_pbe0_with_vibrations": 3.942}, "cations": {"Ga": {"anions_around": 4.255, "median_bond_angstrom": 1.896}, "La": {"anions_around": 7.2, "median_bond_angstrom": 2.526}}, "largest_force_left_ev_angstrom": 0.03, "structure_from_learned_potential": {"lattice_angstrom": [[11.697, 0.0, 0.0], [0.0, 11.697, 0.0], [0.0, 0.0, 11.697]], "sites_fractional": [["O", 0.0745, 0.7481, 0.8088], ["O", 0.5471, 0.3768, 0.1618], ["N", 0.9746, 0.1483, 0.9512], ["O", 0.9365, 0.3566, 0.3355], ["Ga", 0.3276, 0.3448, 0.4914], ["O", 0.5232, 0.5986, 0.0126], ["Ga", 0.9779, 0.7483, 0.4162], ["O", 0.492, 0.681, 0.5667], ["Ga", 0.3738, 0.9287, 0.4113], ["O", 0.3032, 0.4917, 0.538], ["O", 0.3427, 0.7755, 0.3676], ["O", 0.3962, 0.0783, 0.7532], ["Ga", 0.7028, 0.3758, 0.2041], ["N", 0.1764, 0.0055, 0.089], ["Ga", 0.2372, 0.9918, 0.6718], ["N", 0.4158, 0.5022, 0.7777], ["Ga", 0.7958, 0.227, 0.6922], ["Ga", 0.5288, 0.5762, 0.6779], ["Ga", 0.2706, 0.5016, 0.7021], ["Ga", 0.1779, 0.7703, 0.6854], ["Ga", 0.9357, 0.839, 0.8301], ["La", 0.009, 0.2788, 0.5258], ["Ga", 0.789, 0.5006, 0.8117], ["Ga", 0.2896, 0.2825, 0.028], ["O", 0.6484, 0.1738, 0.0039], ["Ga", 0.0746, 0.134, 0.0789], ["Ga", 0.4715, 0.4643, 0.285], ["O", 0.0142, 0.8048, 0.005], ["Ga", 0.1681, 0.5752, 0.5052], ["O", 0.9571, 0.2297, 0.7253], ["N", 0.337, 0.069, 0.3246], ["Ga", 0.7398, 0.139, 0.2378], ["O", 0.0286, 0.36, 0.0818], ["N", 0.3068, 0.6937, 0.9261], ["La", 0.7036, 0.9752, 0.4701], ["O", 0.4841, 0.29, 0.8754], ["Ga", 0.2076, 0.1026, 0.4373], ["Ga", 0.6884, 0.414, 0.5195], ["O", 0.7779, 0.5103, 0.2002], ["O", 0.517, 0.8698, 0.4612], ["O", 0.332, 0.5417, 0.2802], ["O", 0.708, 0.8045, 0.587], ["Ga", 0.9505, 0.287, 0.1998], ["Ga", 0.9954, 0.9632, 0.569], ["N", 0.5667, 0.6148, 0.304], ["O", 0.198, 0.2265, 0.1457], ["O", 0.1764, 0.3795, 0.7424], ["N", 0.0468, 0.0737, 0.4531], ["O", 0.7137, 0.7281, 0.1066], ["O", 0.8636, 0.7054, 0.7638], ["O", 0.1312, 0.6873, 0.3996], ["Ga", 0.4092, 0.1464, 0.8971], ["Ga", 0.7261, 0.57, 0.342], ["O", 0.4325, 0.3276, 0.3754], ["O", 0.2839, 0.4409, 0.0245], ["O", 0.7847, 0.8921, 0.8747], ["O", 0.31, 0.0157, 0.5318], ["O", 0.6819, 0.5879, 0.7289], ["N", 0.4031, 0.1636, 0.0625], ["Ga", 0.2948, 0.0925, 0.1714], ["O", 0.2038, 0.2596, 0.4565], ["Ga", 0.3922, 0.5523, 0.9389], ["Ga", 0.5549, 0.8209, 0.6294], ["Ga", 0.7901, 0.6758, 0.6125], ["O", 0.4763, 0.8048, 0.1412], ["Ga", 0.9999, 0.6248, 0.7074], ["La", 0.019, 0.3622, 0.8723], ["Ga", 0.3832, 0.8052, 0.8348], ["O", 0.8121, 0.0283, 0.3102], ["O", 0.9955, 0.1331, 0.2148], ["N", 0.1619, 0.6146, 0.6612], ["O", 0.5215, 0.7586, 0.777], ["N", 0.8012, 0.2544, 0.1432], ["O", 0.3612, 0.9201, 0.9474], ["O", 0.933, 0.4863, 0.7434], ["Ga", 0.1411, 0.7023, 0.958], ["O", 0.7806, 0.0903, 0.6057], ["Ga", 0.7673, 0.9903, 0.7444], ["Ga", 0.992, 0.5042, 0.3393], ["Ga", 0.2302, 0.0153, 0.9376], ["Ga", 0.2409, 0.6733, 0.2759], ["O", 0.3657, 0.279, 0.6379], ["N", 0.9337, 0.9656, 0.722], ["O", 0.7368, 0.568, 0.5019], ["Ga", 0.3466, 0.7917, 0.0636], ["Ga", 0.5162, 0.1007, 0.65], ["O", 0.7601, 0.3453, 0.8321], ["Ga", 0.8171, 0.1691, 0.9874], ["O", 0.9455, 0.6785, 0.5632], ["N", 0.5869, 0.1433, 0.2548], ["Ga", 0.1394, 0.4763, 0.0955], ["O", 0.6678, 0.4051, 0.3621], ["O", 0.0605, 0.4694, 0.4754], ["O", 0.8034, 0.5667, 0.9504], ["Ga", 0.6385, 0.2434, 0.8615], ["Ga", 0.5685, 0.6795, 0.1483], ["O", 0.8041, 0.3286, 0.573], ["Ga", 0.4745, 0.168, 0.3639], ["O", 0.5532, 0.4343, 0.6002], ["N", 0.2447, 0.1908, 0.8962], ["Ga", 0.9701, 0.0087, 0.3256], ["O", 0.1307, 0.8839, 0.5916], ["O", 0.5363, 0.112, 0.4964], ["La", 0.6795, 0.7254, 0.9088], ["O", 0.0754, 0.5592, 0.9745], ["Ga", 0.4824, 0.351, 0.7201], ["O", 0.0089, 0.8684, 0.2603], ["La", 0.8934, 0.645, 0.1071], ["O", 0.147, 0.9779, 0.8153], ["Ga", 0.5413, 0.2145, 0.1199], ["N", 0.2087, 0.7484, 0.1355], ["O", 0.8942, 0.6364, 0.3326], ["Ga", 0.2441, 0.235, 0.7373], ["Ga", 0.0165, 0.0885, 0.7931], ["O", 0.9079, 0.8841, 0.4589], ["O", 0.3151, 0.8474, 0.7019], ["O", 0.599, 0.2291, 0.7029], ["Ga", 0.0994, 0.867, 0.1333], ["O", 0.7614, 0.1313, 0.8295], ["O", 0.1502, 0.1326, 0.6654], ["O", 0.0867, 0.5502, 0.2208], ["O", 0.6024, 0.9693, 0.6854], ["Ga", 0.4839, 0.7114, 0.4082]]}, "structure_after_r2scan": {"lattice_angstrom": [[11.703, 0.149, 0.183], [0.149, 11.74, -0.041], [0.183, -0.041, 11.772]], "sites_fractional": [["O", 0.0663, 0.7659, 0.8283], ["O", 0.54, 0.3705, 0.1643], ["N", 0.9688, 0.1578, 0.9556], ["O", 0.9512, 0.375, 0.3402], ["Ga", 0.3197, 0.3371, 0.5059], ["O", 0.5305, 0.5826, 0.0144], ["Ga", 0.9884, 0.7642, 0.4025], ["O", 0.5012, 0.6735, 0.5587], ["Ga", 0.3701, 0.927, 0.4252], ["O", 0.3049, 0.487, 0.5506], ["O", 0.3544, 0.7756, 0.3876], ["O", 0.3913, 0.0703, 0.7529], ["Ga", 0.6946, 0.3837, 0.205], ["N", 0.1706, 0.006, 0.0932], ["Ga", 0.2232, 0.9928, 0.6766], ["N", 0.4123, 0.5003, 0.7809], ["Ga", 0.7774, 0.2297, 0.6793], ["Ga", 0.522, 0.5762, 0.6778], ["Ga", 0.2639, 0.5011, 0.7135], ["Ga", 0.1579, 0.7751, 0.6952], ["Ga", 0.9226, 0.8323, 0.7972], ["La", 0.0011, 0.2965, 0.5358], ["Ga", 0.7844, 0.4911, 0.7844], ["Ga", 0.2923, 0.2773, 0.0276], ["O", 0.6508, 0.1955, 0.0108], ["Ga", 0.0685, 0.136, 0.0821], ["Ga", 0.4773, 0.4316, 0.3039], ["O", 0.0413, 0.7696, 0.0559], ["Ga", 0.1827, 0.582, 0.51], ["O", 0.9359, 0.2309, 0.7257], ["N", 0.3281, 0.0635, 0.3273], ["Ga", 0.7354, 0.1431, 0.2455], ["O", 0.0159, 0.3825, 0.0914], ["N", 0.3072, 0.6927, 0.9324], ["La", 0.6988, 0.9723, 0.4673], ["O", 0.475, 0.2802, 0.8748], ["Ga", 0.1986, 0.1055, 0.441], ["Ga", 0.68, 0.4202, 0.5063], ["O", 0.7818, 0.5075, 0.208], ["O", 0.5112, 0.8876, 0.4834], ["O", 0.393, 0.5664, 0.3249], ["O", 0.7053, 0.8025, 0.5816], ["Ga", 0.9454, 0.2984, 0.2085], ["Ga", 0.9855, 0.9729, 0.5671], ["N", 0.6121, 0.6806, 0.297], ["O", 0.1917, 0.2295, 0.1431], ["O", 0.168, 0.3832, 0.7553], ["N", 0.0381, 0.0847, 0.4589], ["O", 0.735, 0.7049, 0.0731], ["O", 0.8721, 0.6908, 0.7416], ["O", 0.1437, 0.6881, 0.4024], ["Ga", 0.4059, 0.1341, 0.8969], ["Ga", 0.7492, 0.6047, 0.3327], ["O", 0.4133, 0.3097, 0.3799], ["O", 0.2961, 0.4352, 0.0311], ["O", 0.7779, 0.8782, 0.859], ["O", 0.2954, 0.0189, 0.5372], ["O", 0.6781, 0.5905, 0.7231], ["N", 0.4026, 0.1552, 0.0642], ["Ga", 0.2882, 0.0905, 0.1733], ["O", 0.1956, 0.2606, 0.4694], ["Ga", 0.3975, 0.5485, 0.9437], ["Ga", 0.55, 0.8198, 0.6228], ["Ga", 0.7891, 0.675, 0.5967], ["O", 0.519, 0.804, 0.0648], ["Ga", 0.9938, 0.6003, 0.6657], ["La", 0.9969, 0.3753, 0.8764], ["Ga", 0.3713, 0.8031, 0.8307], ["O", 0.8128, 0.0295, 0.3074], ["O", 0.9937, 0.1437, 0.2214], ["N", 0.1557, 0.6187, 0.6672], ["O", 0.509, 0.7538, 0.7663], ["N", 0.7974, 0.2604, 0.1579], ["O", 0.3539, 0.9217, 0.9409], ["O", 0.9243, 0.4666, 0.7003], ["Ga", 0.1427, 0.6987, 0.9517], ["O", 0.7712, 0.089, 0.6033], ["Ga", 0.7573, 0.9952, 0.7424], ["Ga", 0.0185, 0.5154, 0.3409], ["Ga", 0.2199, 0.0157, 0.9394], ["Ga", 0.2654, 0.6794, 0.2907], ["O", 0.359, 0.2779, 0.6486], ["N", 0.9246, 0.9726, 0.7193], ["O", 0.7464, 0.5639, 0.4872], ["Ga", 0.3658, 0.7973, 0.0575], ["Ga", 0.5115, 0.094, 0.6502], ["O", 0.7352, 0.3446, 0.8041], ["Ga", 0.8114, 0.1718, 0.9923], ["O", 0.9437, 0.6801, 0.5389], ["N", 0.5815, 0.1339, 0.2555], ["Ga", 0.149, 0.4711, 0.0959], ["O", 0.6287, 0.4116, 0.358], ["O", 0.0699, 0.4822, 0.484], ["O", 0.8458, 0.5176, 0.9229], ["Ga", 0.6308, 0.238, 0.8605], ["Ga", 0.5892, 0.6832, 0.1393], ["O", 0.7895, 0.3208, 0.5502], ["Ga", 0.465, 0.1529, 0.3658], ["O", 0.5524, 0.4329, 0.6029], ["N", 0.2444, 0.1859, 0.9015], ["Ga", 0.9698, 0.0211, 0.3308], ["O", 0.1177, 0.8866, 0.5972], ["O", 0.5314, 0.1167, 0.4989], ["La", 0.6638, 0.7282, 0.898], ["O", 0.0923, 0.5503, 0.9702], ["Ga", 0.4795, 0.3474, 0.7211], ["O", 0.0329, 0.878, 0.2833], ["La", 0.905, 0.6151, 0.0853], ["O", 0.1346, 0.9839, 0.8209], ["Ga", 0.5359, 0.209, 0.1247], ["N", 0.2586, 0.7751, 0.1695], ["O", 0.9155, 0.6454, 0.3145], ["Ga", 0.2358, 0.2358, 0.7481], ["Ga", 0.004, 0.0948, 0.7928], ["O", 0.9029, 0.8904, 0.4612], ["O", 0.2973, 0.8447, 0.705], ["O", 0.5925, 0.2208, 0.7012], ["Ga", 0.1237, 0.8595, 0.1532], ["O", 0.7523, 0.126, 0.8382], ["O", 0.1392, 0.1393, 0.6776], ["O", 0.1385, 0.5407, 0.2337], ["O", 0.6012, 0.966, 0.6912], ["Ga", 0.4886, 0.6884, 0.4013]]}, "run_times": ["r²SCAN and HSE06 on the channel's crystal in our DFT code (8 atoms): 8 s on 16 vCPUs (Intel Xeon).", "melt, quench and vibrations of the glass with PET-MAD, 6 runs (123 atoms): 1,243 to 2,451 s each on 4 vCPUs (AMD EPYC, Intel Xeon).", "r²SCAN relaxation of the glass in our DFT code, 6 runs (123 atoms): 199 to 1,903 s each on 16 vCPUs (AMD EPYC, Intel Xeon).", "levels of the glass in our DFT code, once with HSE06 and twice with dielectric-dependent PBE0, 6 runs (123 atoms): 546 to 1,422 s each on 16 vCPUs (AMD EPYC, Intel Xeon).", "melt and quench of the insulator on the channel with PET-MAD, 10 runs (297 atoms): 758 to 3,439 s each on 16 vCPUs (AMD EPYC, Intel Xeon).", "r²SCAN relaxation of the stack in our DFT code, 10 runs (393 atoms): 201 to 845 s each on 16 vCPUs (AMD EPYC, Intel Xeon)."]}